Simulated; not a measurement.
{"formula": "Y2Si", "space_group": "P-62m", "property": "magnetic moments under pressure", "method": {"name": "r²SCAN, from cells of slightly less and more volume with the shape and atoms relaxed, at 0 K", "program": "dft", "known_error": "In our tests of r²SCAN on three strongly magnetic metals, the net moment's fall with pressure was within 12% of the measured one in two of them, but three times too small in YFe₂, and in 29 crystals whose d ln m/d ln V was 1 or more, another meta-GGA found no magnetic order in half, and typically differed by a factor of two in the rest."}, "notes": ["The remaining notes are on the crystal's structure and ground state.", "r²SCAN can give a metal moments that are too large, or that the real one lacks, and can choose the wrong order."], "structure": {"cell": {"a": 7.886, "c": 4.249}, "sites": [["Y", "3f", 0.4094, 0, 0], ["Y", "3g", 0.7454, 0, 0.5], ["Si", "1a", 0, 0, 0], ["Si", "2d", "1/3", "2/3", 0.5]], "relaxed_in": "r²SCAN", "starting_structure": "a calculated one from the Open Quantum Materials Database"}, "values": {"log_moment_slope_with_log_volume": 0.16, "hydrostatic_bulk_modulus_GPa": 69.9}, "ground_state": {"method": "r²SCAN", "program": "dft", "energy_above_hull_meV_per_atom": 35, "magnetic_order": "ferromagnetic"}, "notes_on_the_results": {"notes": ["With 2% less and more volume (steps of 0.02 in ln V), and the shape and atoms relaxed, in the same magnetic order, the pressure changes by +1.45 and −1.35 GPa, which is a bulk modulus of 69.9 GPa. Each 1% of volume changes a by 0.30% and c by 0.40%.", "The integral of the spin density's size, which is 0.71 μB per atom, changes by −0.33% when squeezed and by +0.32% when stretched, so d ln m/d ln V is 0.16. The net moment changes by −0.003 and +0.002 μB per formula unit."]}, "run_times": {"this_property": ["r²SCAN relaxation in a fixed cell, 5 runs (9 atoms, 588 k-points, spin-polarised, 2 steps): 13 to 45 s each on 16 vCPUs, summing to 2.5 min."]}}